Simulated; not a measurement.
{"material": "amorphous Y₂Zn₂O₅ on GaN", "family": "amorphous insulators on GaN and silicon carbide", "design": {"channel": "GaN", "host": "Zn", "guest": "Y", "share": 0.5, "nitrogen": 0}, "what": "band alignment of amorphous Y₂Zn₂O₅ on GaN(0001)", "method": "The line-up is the mean of 10 stacks in r²SCAN, and the insulator's edges are the median of 6 vibrating cells in dielectric-dependent PBE0. All were quenched with the learned potential PET-MAD. The channel's edges are HSE06's, with spin–orbit coupling. The code is our DFT code, but for the channel's lattice and spin–orbit shift and the permittivity, which are VASP's. The interfaces are abrupt, with no interlayer. A stack has a gap if r²SCAN gives it over 0.3 eV at its one k-point. The others are averaged in, and the barriers are unsound if they are the majority. The optical permittivity is from r²SCAN in VASP.", "check_against_measurements": {"summary": "Barriers for holes were compared with 18 photoemission values from three groups, mostly of simple oxides on GaN. A change of insulator within one group's values was 0.63 eV off, against 1.03 eV for predicting no change, but among the metal oxides alone it was hardly better than predicting no change. Barriers for electrons failed the same check (1.6 eV off, no better than no change), and oxynitrides, the interface's own dipole and the other properties are unchecked.", "properties": {"barrier for holes": {"bar": "missed, with an error in a change of 0.63 eV, where 0.5 was allowed and predicting no change gives 1.03", "least_change_taken_as_resolved": "0.65 eV"}}, "failed": {"barrier for electrons": "an error in a change of 1.63 eV, against a bar of 0.50 and 1.60 for predicting no change"}}, "known_limit": "Against 12 measured cases on GaN and SiC, ten of this method's conduction edges were within about 0.8 eV, as often high as low. MgO's was about 3 eV too low, and that of an oxide of Al and Ti 1.5 eV too high. So a change in the barrier for electrons between insulators was no better than predicting none.", "caveats": ["By our own rule, a cell is partly crystallised if its cations' strongest Bragg peak is over half a perfect crystal's. Glassy ones have 0.15 to 0.4 of it, and some lie between.", "The hybrid's gaps of these glasses can miss those of real films by about 2 eV either way. Silica's is 9.9 eV against a measured 8.9 (Afanas'ev and Stesmans, 2000), and MgO's barriers on GaN are 2.3 eV for holes and 0.1 for electrons, against a measured 1.2 and 2.8 (Supardan and colleagues, 2019)."], "against_photoemission": "This very pair wasn't compared. In the check's ZnO on GaN, the barrier for holes is 0.71 eV below one group's measured value. This design may miss by another amount.", "percent_of_stacks_with_a_gap": 100.0, "channel_gap_ev": 3.154, "values": {"electron_barrier_ev": 0.509, "hole_barrier_ev": 0.873, "insulator_gap_ev": 4.536, "density_g_cm3": 5.144, "optical_permittivity": 3.824}, "standard_errors_of_sampling": {"electron_barrier_ev": 0.121, "hole_barrier_ev": 0.121, "insulator_gap_ev": 0.033, "density_g_cm3": 0.042, "optical_permittivity": 0.03}, "partly_crystallised_but_counted_with_the_rest": {"stacks": "0 of 10", "cells_of_the_glass": "0 of 6"}, "definitions": "The barrier for holes is the channel's valence edge less the insulator's, and that for electrons is the insulator's conduction edge less the channel's. By our own rule, the glass's valence edge passes over one filled level for every 20 anions, which in oxides usually puts it 0.2 to 0.7 eV under the highest, and with nitrogen can put it further. Its conduction edge passes over up to as many empty levels that are spread over fewer than ten atoms.", "run_times": ["r²SCAN and HSE06 on the channel's crystal in our DFT code (4 atoms): 11 s on 16 vCPUs (Intel Xeon).", "melt, quench and vibrations of the glass with PET-MAD, 6 runs (117 atoms): 1,657 to 2,624 s each on 4 vCPUs (AMD EPYC).", "r²SCAN relaxation of the glass in our DFT code, 6 runs (117 atoms): 136 to 1,255 s each on 16 vCPUs (AMD EPYC, Intel Xeon).", "levels of the glass in our DFT code, once with HSE06 and twice with dielectric-dependent PBE0, 6 runs (117 atoms): 314 to 1,320 s each on 16 vCPUs (AMD EPYC, Intel Xeon).", "melt and quench of the insulator on the channel with PET-MAD, 10 runs (294 atoms): 1,247 to 6,400 s each on 16 vCPUs (AMD EPYC, Intel Xeon).", "r²SCAN relaxation of the stack in our DFT code, 10 runs (384 atoms): 388 to 863 s each on 16 vCPUs (Intel Xeon)."]}